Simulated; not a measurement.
{"formula": "HoIr3B2", "space_group": "P6/mmm", "property": "Mössbauer parameters", "of": {"nucleus": "193Ir"}, "method": {"name": "r²SCAN", "program": "our DFT code", "known_error": "These runs use's own PAW data, which differ from the ground state's."}, "notes": ["Spin–orbit coupling is left out, which can move the gradients at and beside Ir. In our tests it moved some heavy elements' by next to nothing, and Bi's in Bi₂Se₃ by over half.", "The remaining notes are on the crystal's structure and ground state.", "Ho is calculated as trivalent, with its 4f electrons held in the core, so their moment and levels are left out. Its PAW file is pslibrary's, regenerated with an added f projector that was set by agreement with VASP.", "The ground state's values with spin–orbit coupling are our DFT code's without it, plus the changes that VASP finds in r²SCAN, since our DFT code can't add it with our PAW files that hold 4f electrons in the core."], "values": {"sites": {"Ir": {"isomer_shift_mm_per_s": 0.02, "quadrupole_splitting_mm_per_s": 2.67, "Vzz_1e21_V_per_m2": 16.7, "asymmetry": 0.48, "Vzz_axis": "along c"}}}, "structure": {"cell": {"a": 5.433, "c": 3.117}, "sites": [["Ho", "1a", 0, 0, 0], ["Ir", "3g", 0.5, 0, 0.5], ["B", "2c", "1/3", "2/3", 0]], "relaxed_in": "r²SCAN", "starting_structure": "a calculated one from the Materials Project"}, "ground_state": {"method": "r²SCAN", "program": "our DFT code", "energy_above_hull_meV_per_atom": 3, "magnetic_order_without_4f_moments": "none"}, "notes_on_the_results": {"notes": ["The parameters are for atoms at rest. Velocities are for the γ ray of 73 keV. The splitting has the sign of eQVzz, for the ground level's tabulated quadrupole moment Q of +751 mb (Stone, IAEA, INDC(NDS)-0833, 2021).", "By Löwdin's projections in our DFT code, Ir's d orbitals hold 7.86 electrons, and dxy + dx²−y² − (dxz + dyz)/2 − dz² is +0.07, with z along the axis of Vzz. These counts move charge from anions to cations, so they compare only between sites with like neighbours, and to about 0.03 electron. A positive imbalance makes Vzz more positive, but uneven p orbitals, which aren't counted, often outweigh it.", "The isomer shift is against Ir metal, from the density at the nucleus by a straight line that is fitted to the measured shifts of 7 sites. So few sites make the known error itself unsure, and five of them are complex ions, which we calculated in salts of our own choice. Any hyperfine field from the 4f moments of Ho is left out."]}, "run_times": {"this_property": ["Our DFT code, r²SCAN single point with electric field gradients (6 atoms, 5,850 k-points): 76 s on 4 vCPUs (Intel Xeon).", "Our DFT code, r²SCAN single point with electric field gradients on a coarser k-mesh as a check (6 atoms, 2,880 k-points): 22 s on 4 vCPUs (Intel Xeon).", "Our DFT code, r²SCAN single point (6 atoms, 1,296 k-points): 10 s on 4 vCPUs (AMD EPYC).", "Together these used 7.2 vCPU-minutes."]}}